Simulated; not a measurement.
{"formula": "Cs3Ag2LaF9", "space_group": "P-3m1", "property": "magnetic ground state among collinear orders", "method": {"name": "r²SCAN", "program": "dft", "known_error": "On oxides and halides that come out as metals without a U in our tests, it told rightly whether a magnet has a net moment or is an antiferromagnet in 25 of 44, and gave moments to 32 of 38 that have no magnetic order. Its competing phases and elements may have used any of our builds. Put on one zero, their energies agreed within 0.13 meV per atom in nine of ten, but about one magnetic run in fifty ended in another state."}, "notes": ["The moments are spins alone, and a site's is that within a sphere whose radius is about 0.4 of its atom's shortest bond.", "A label such as F1 counts that element's sites, in the structure's order.", "Without a U, r²SCAN can turn an insulating oxide or halide with moments into a metal.", "r²SCAN can give a metal moments that are too large, or that the real one lacks, and can choose the wrong order."], "caution": "Some of these results are doubtful; see the notes after them.", "values": {"magnetic_order": "ferromagnetic", "kind_of_order_is_decided_in_this_method": false, "net_moment_μB_per_formula_unit": 1.0, "magnetisation_T": 0.039, "site_moments_μB": {"Ag": 0.31, "F1": 0.1}, "spin_polarisation_at_fermi_level_percent": -100, "whole_band_gap_of_the_insulating_spin_eV": 3.97, "list_of_orders": [{"order": "parallel spins", "energy_meV_per_magnetic_atom": 0}, {"order": "spins opposed in none of the Ag–Ag pairs at 4.53 Å and all at 6.74 Å", "energy_meV_per_magnetic_atom": 0.1}, {"order": "spins opposed in 1/6 of the Ag–Ag pairs at 4.53 Å and 1/3 at 6.74 Å", "energy_meV_per_magnetic_atom": 17.6}, {"order": "spins opposed in 1/3 of the Ag–Ag pairs at 4.53 Å and 2/3 at 6.74 Å", "energy_meV_per_magnetic_atom": 30}]}, "structure": {"cell": {"a": 6.48, "c": 8.16}, "sites": [["Cs", "1a", 0, 0, 0], ["Cs", "2d", "1/3", "2/3", 0.2968], ["Ag", "2d", "1/3", "2/3", 0.8433], ["La", "1b", 0, 0, 0.5], ["F", "3e", 0.5, 0, 0], ["F", "6i", 0.1658, 0.8342, 0.6684]], "relaxed_in": "r²SCAN", "starting_structure": "a calculated one from the Alexandria database"}, "ground_state": {"method": "r²SCAN", "program": "dft", "energy_above_hull_meV_per_atom": 46}, "notes_on_the_results": {"notes": ["By their coarse meshes of k-points, the list's energies can be several meV off.", "The polarisation is averaged over about 0.1 eV, and is negative since it favours the minority spin.", "The magnetic order is undecided, since the lowest states are too close to rank with confidence. One of them has opposed spins and no net moment, and the values are for another. The pairs that F bridges at over 140° are Ag–F–Ag at 4.53 Å (180°).", "This is the lowest state found from 12 collinear starts. The list's distances and energies, per Ag, are from rougher runs with fewer k-points, on the structure relaxed from parallel spins. With the full k-points, and relaxed only where that promised a gain, the best other state lies 1.4 meV per Ag higher. The list leaves out further states, from +31 up.", "The Ag ions lie on a symmetry axis and, by a rough count from the net moment, may have their d level partly filled. Uniform strains that split it led to no clearly lower state, but no run started from a Jahn–Teller distortion that alternates from ion to ion. So r²SCAN could have missed a gap that needs such a distortion, or an order of the orbitals or charges.", "The ground state's Fermi level lies about 0.2 eV below a gap of about 3.4 eV, with 1 hole between them for every 15 atoms. It is a half-metal, with its gap in the majority spin."]}}